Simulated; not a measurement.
{"formula": "ZrPt2Zn2", "space_group": "P2_1/m", "property": "optical response and colour of a metal", "method": {"name": "r²SCAN", "program": "dft", "known_error": "In our tests on 21 metals, its reflectance near 633 nm missed the measured one by 4 percentage points in the median, but by 19 to 28 in copper, TiN and AuAl₂, and in an earlier test by 38 in VN."}, "notes": ["The spectrum is that of independent particles, without local fields or spin–orbit coupling. The free electrons' damping isn't calculated, but taken as 0.1 eV. The transitions between bands are smeared by 0.1 eV, and their lifetimes, which would smooth peaks and dips, are left out.", "A reflectance is a flat surface's at normal incidence, and the colour is that of its mirror reflection in daylight. They and ε are means over polarisations. The film is free-standing and has that mean ε, and the sunlight is AM1.5G. The sphere is far smaller than the wavelength, and a value for a range is a mean over photon energy.", "The lowest plasmon is taken as the first energy at which ε₁ rises through zero with an ε₂ under 2, or under 5 if that zero is sharp. The strongest peak of energy loss can lie far higher. Over 8 eV ε₁ often grazes zero, so the plasmon can be many eV wide, and another zero could have counted. Its energy hasn't been tested against measurement."], "structure": {"cell": {"a": 4.835, "b": 4.675, "c": 7.302, "beta": 106.33}, "sites": [["Zr", "2e", 0.0763, 0.25, 0.3052], ["Pt", "2e", 0.6652, 0.25, 0.4801], ["Pt", "2e", 0.8729, 0.25, 0.8982], ["Zn", "2e", 0.3099, 0.25, 0.7129], ["Zn", "2e", 0.4618, 0.25, 0.082]], "relaxed_in": "r²SCAN", "starting_structure": "a calculated one from the Alexandria database"}, "values": {"unscreened_plasma_energy_of_free_electrons_eV": 4.01, "least_unscreened_plasma_energy_over_polarisations_eV": 3.42, "polarisation_of_plasmon_and_onset": "in the direction in which the crystal conducts best", "lowest_plasmon_eV": 13.33, "interband_onset_eV": null, "reflectance_percent": {"450 nm": 48, "550 nm": 47, "633 nm": 51, "650 nm": 51}, "permittivity_at_633_nm": {"ε1": 4.8, "ε2": 19}, "interband_ε2": {"0.5 eV": 43, "0.75 eV": 36, "1 eV": 26, "1.25 eV": 27, "1.5 eV": 22, "2 eV": 18, "3 eV": 15, "5 eV": 12}, "colour_CIELAB": {"L*": 75, "a*": 2, "b*": 1, "C*": 2}, "sunlight_absorbed_by_an_opaque_piece_percent": 46, "daylight_through_a_10_nm_film_percent": 24, "width_of_hyperbolic_range_eV": 0.0, "absorption_of_a_small_sphere_in_water_um2_per_um3": {"400 to 700 nm": 13, "700 to 1350 nm": 5.4}, "mean_interband_ε2_from_800_to_2500_nm": 30}, "ground_state": {"method": "r²SCAN", "program": "dft", "energy_above_hull_meV_per_atom": 26, "magnetic_order": "none"}, "notes_on_the_results": {"notes": ["The free electrons' plasma energy is 4.01 eV (4.6 along b, 3.9 nearly perpendicular to the bc plane and 3.4 at 6° from c). The plasmon is given for light polarised in the direction in which the crystal conducts best. That polarisation's ε₁ first rises through zero at 2.15 eV, but with an ε₂ of 11 that is too damped to count as a plasmon. The lowest zero that is sharp, or has little loss, is the plasmon at 13.33 eV.", "For light polarised in the direction in which the crystal conducts best, the ε₂ of the transitions between bands is already over 1 at 0.3 eV, the lowest energy that is looked at, so no onset is given. A clear window, in which it stays under 1 just above the plasmon, is looked for only where the plasmon lies under 5 eV.", "At 633 nm, by axis, ε is −2.6 + 13i along b, 4.5 + 18i at 48° from a and 12 + 25i at 32° from c. Depending on the polarisation, the reflectance runs from 48 to 53%, a contrast of 4 points by the unrounded values.", "The absorption of a small sphere of it in water has no strong, clear peak between 0.5 and 5 eV, but rises to 45 μm² per μm³ by 5 eV. The sphere's plasmon needs ε₁ near −3.5 and a small ε₂.", "From 2.68 eV to 4.73 eV, ε₁ is negative for one polarisation and positive for another, and that is the widest of several such stretches. But to count as hyperbolic it has to be larger in size than ε₂ in both, and no such range is 0.05 eV wide. Within that stretch it comes nearest at 3.84 eV, where ε is −1.5 + 14i at 13° from a and 3.0 + 15i along b."]}, "run_times": {"this_property": ["r²SCAN single point with independent-particle optics (10 atoms, 378 k-points, 189-point k-mesh for the optics, 152 bands, k·p interpolation between the k-points): 1.9 min on 4 vCPUs (AMD EPYC)."]}}